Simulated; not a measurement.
{"series": "A film of polar (Pca2₁) ZrO₂ (001), 8 cation planes thick, at the polar bulk's lattice, between two like electrodes, with 1/2 O added and 1/2 H added for each outermost cation at the top face", "what_changes": "both electrodes", "about": "These values are gathered from the members' own records, and the series may have further members that aren't given here. A pair of members is compared in the methods that have both. The methods disagree on it if two put it in opposite orders, each by more than any stated margin, and it's otherwise too close to tell if one is within that margin. Signs are counted likewise. A percentage is null where the mean size is within the margin. Agreement between methods doesn't show that they're right.", "quantities": [{"quantity": "the electron barrier at the top electrode, with the polarisation pointing towards it, with HSE06's band edges, in eV", "methods_and_checks": ["Each is a shorted, periodic stack at 0 K, relaxed in r²SCAN+rVV10 in VASP from one domain, with interfaces that the learned potential PET-MAD proposed. The other methods are single points on that structure. The electrodes are strained onto the film, by amounts and in cells that can differ between members. An alloy is one ordered arrangement. A stack with an electrode of pure Fe, Co or Ni has collinear spin, and any other has no spin, even if it's magnetic. A barrier is the distance from the Fermi level to the film's band edge, extrapolated to its outermost cations along the straight line of the electrostatic potential at its middle's atoms, whose slope is the field. In a polar (001) fluorite that line is fitted with a tail from each face, which falls to 31% a plane, so its field is the one that the middle would have without the faces' distortions. The values with HSE06's edges are r²SCAN+rVV10's, moved by HSE06's shift of the edge in the film's bulk, so for one bulk their changes are r²SCAN+rVV10's own. These ideal interfaces miss our marks against measured ones, which are rough, oxidised and full of defects. Our 52 barriers with HSE06's edges are a mean of 0.6 eV (28%) off, counting three that we couldn't calculate as wholly wrong, and their changes between electrodes 0.47 eV (94%), with 71% of signs right. In GaN the Fermi level always came out too near the valence band, by up to 1.2 eV. In our own tests, HSE06 in the whole stack differed from its edges alone by a mean of 0.15 eV, and by up to 0.7 (25%). An electrode twice as thick moved two stacks' barriers by up to 0.07 eV (3%), and Quantum ESPRESSO matched VASP's PBEsol barriers to a mean of 0.01 eV (under 1%). Faces of nearly the same energy can have very different barriers, and the search can miss a lower one. Between HfO₂, Hf₀.₅Zr₀.₅O₂ and ZrO₂ on one electrode, beyond the usual shift between those films, 30% of the barriers differed by over 0.25 eV (14% of their mean), and the worst by 2.5 eV, which can reverse the change on switching. So such a difference may come from the face that was found, and not from the film or electrode."], "members": [{"member": "Mo(110)", "note": "Its cell has 80 Å², with an electrode strained by up to 3%. The film is reconstructed at the face that the polarisation points towards, which can move a barrier by several tenths of an eV.", "HSE06's edges on r²SCAN+rVV10's line-up": 1.74}, {"member": "Ti-ended TiN(111)", "note": "Its cell has 80 Å², with an electrode strained by up to 2%. The film is reconstructed at the face that the polarisation points towards, which can move a barrier by several tenths of an eV. It has doubts on carriers that may spill into the film in r²SCAN+rVV10 and a barrier that electrons in the film probably pin.", "HSE06's edges on r²SCAN+rVV10's line-up": 1.09}, {"member": "W(110)", "note": "Its cell has 80 Å², with an electrode strained by up to 3%.", "HSE06's edges on r²SCAN+rVV10's line-up": 1.73}]}, {"quantity": "the electron barrier at the top electrode, with the polarisation pointing towards it, in eV", "methods_and_checks": ["Each is a shorted, periodic stack at 0 K, relaxed in r²SCAN+rVV10 in VASP from one domain, with interfaces that the learned potential PET-MAD proposed. The other methods are single points on that structure. The electrodes are strained onto the film, by amounts and in cells that can differ between members. An alloy is one ordered arrangement. A stack with an electrode of pure Fe, Co or Ni has collinear spin, and any other has no spin, even if it's magnetic. A barrier is the distance from the Fermi level to the film's band edge, extrapolated to its outermost cations along the straight line of the electrostatic potential at its middle's atoms, whose slope is the field. In a polar (001) fluorite that line is fitted with a tail from each face, which falls to 31% a plane, so its field is the one that the middle would have without the faces' distortions. These ideal interfaces miss our marks against measured ones, which are rough, oxidised and full of defects. Our 52 barriers with HSE06's edges are a mean of 0.6 eV (28%) off, counting three that we couldn't calculate as wholly wrong, and their changes between electrodes 0.47 eV (94%), with 71% of signs right. In GaN the Fermi level always came out too near the valence band, by up to 1.2 eV. In our own tests, HSE06 in the whole stack differed from its edges alone by a mean of 0.15 eV, and by up to 0.7 (25%). An electrode twice as thick moved two stacks' barriers by up to 0.07 eV (3%), and Quantum ESPRESSO matched VASP's PBEsol barriers to a mean of 0.01 eV (under 1%). Faces of nearly the same energy can have very different barriers, and the search can miss a lower one. Between HfO₂, Hf₀.₅Zr₀.₅O₂ and ZrO₂ on one electrode, beyond the usual shift between those films, 30% of the barriers differed by over 0.25 eV (14% of their mean), and the worst by 2.5 eV, which can reverse the change on switching. So such a difference may come from the face that was found, and not from the film or electrode."], "members": [{"member": "Mo(110)", "note": "Its cell has 80 Å², with an electrode strained by up to 3%. The film is reconstructed at the face that the polarisation points towards, which can move a barrier by several tenths of an eV.", "r²SCAN+rVV10": 1.33, "PBEsol": 1.12, "LDA": 1.08, "RPBE": 1.17, "TASK": 1.61}, {"member": "Ti-ended TiN(111)", "note": "Its cell has 80 Å², with an electrode strained by up to 2%. The film is reconstructed at the face that the polarisation points towards, which can move a barrier by several tenths of an eV. It has doubts on carriers that may spill into the film in r²SCAN+rVV10 and a barrier that electrons in the film probably pin.", "r²SCAN+rVV10": 0.68, "PBEsol": 0.59, "LDA": 0.58, "RPBE": 0.61, "TASK": 0.8}, {"member": "W(110)", "note": "Its cell has 80 Å², with an electrode strained by up to 3%.", "r²SCAN+rVV10": 1.32, "PBEsol": 1.11, "LDA": 1.08, "RPBE": 1.16, "TASK": 1.61}], "agreement": {"margin": 0.05, "all methods": {"on_each_member's_sign": {"agree": 3, "disagree": 0}, "on_each_pair's_order": {"agree": 2, "disagree": 0, "too_close_to_tell": 1}}, "PBEsol against r²SCAN+rVV10": {"on_each_member's_sign": {"agree": 3, "disagree": 0}, "on_each_pair's_order": {"agree": 2, "disagree": 0, "too_close_to_tell": 1}, "mean_absolute_difference_as_percent_of_the_mean_size": 15.3, "mean_absolute_difference_in_changes_between_members_as_percent_of_their_mean_size": 18.5}, "LDA against r²SCAN+rVV10": {"on_each_member's_sign": {"agree": 3, "disagree": 0}, "on_each_pair's_order": {"agree": 2, "disagree": 0, "too_close_to_tell": 1}, "mean_difference": -0.197, "mean_absolute_difference_as_percent_of_the_mean_size": 17.7, "mean_absolute_difference_in_changes_between_members_as_percent_of_their_mean_size": 23.1}, "RPBE against r²SCAN+rVV10": {"on_each_member's_sign": {"agree": 3, "disagree": 0}, "on_each_pair's_order": {"agree": 2, "disagree": 0, "too_close_to_tell": 1}, "mean_absolute_difference_as_percent_of_the_mean_size": 11.7, "mean_absolute_difference_in_changes_between_members_as_percent_of_their_mean_size": 13.8}, "TASK against r²SCAN+rVV10": {"on_each_member's_sign": {"agree": 3, "disagree": 0}, "on_each_pair's_order": {"agree": 2, "disagree": 0, "too_close_to_tell": 1}, "mean_difference": 0.23, "mean_absolute_difference_as_percent_of_the_mean_size": 20.7, "mean_absolute_difference_in_changes_between_members_as_percent_of_their_mean_size": 26.2}}}, {"quantity": "the electron barrier at the top electrode, with the polarisation pointing away from it, with HSE06's band edges, in eV", "methods_and_checks": ["Each is a shorted, periodic stack at 0 K, relaxed in r²SCAN+rVV10 in VASP from one domain, with interfaces that the learned potential PET-MAD proposed. The other methods are single points on that structure. The electrodes are strained onto the film, by amounts and in cells that can differ between members. An alloy is one ordered arrangement. A stack with an electrode of pure Fe, Co or Ni has collinear spin, and any other has no spin, even if it's magnetic. A barrier is the distance from the Fermi level to the film's band edge, extrapolated to its outermost cations along the straight line of the electrostatic potential at its middle's atoms, whose slope is the field. In a polar (001) fluorite that line is fitted with a tail from each face, which falls to 31% a plane, so its field is the one that the middle would have without the faces' distortions. The values with HSE06's edges are r²SCAN+rVV10's, moved by HSE06's shift of the edge in the film's bulk, so for one bulk their changes are r²SCAN+rVV10's own. These ideal interfaces miss our marks against measured ones, which are rough, oxidised and full of defects. Our 52 barriers with HSE06's edges are a mean of 0.6 eV (28%) off, counting three that we couldn't calculate as wholly wrong, and their changes between electrodes 0.47 eV (94%), with 71% of signs right. In GaN the Fermi level always came out too near the valence band, by up to 1.2 eV. In our own tests, HSE06 in the whole stack differed from its edges alone by a mean of 0.15 eV, and by up to 0.7 (25%). An electrode twice as thick moved two stacks' barriers by up to 0.07 eV (3%), and Quantum ESPRESSO matched VASP's PBEsol barriers to a mean of 0.01 eV (under 1%). Faces of nearly the same energy can have very different barriers, and the search can miss a lower one. Between HfO₂, Hf₀.₅Zr₀.₅O₂ and ZrO₂ on one electrode, beyond the usual shift between those films, 30% of the barriers differed by over 0.25 eV (14% of their mean), and the worst by 2.5 eV, which can reverse the change on switching. So such a difference may come from the face that was found, and not from the film or electrode."], "members": [{"member": "Mo(110)", "note": "Its cell has 80 Å², with an electrode strained by up to 3%. The film is reconstructed at the face that the polarisation points towards, which can move a barrier by several tenths of an eV.", "HSE06's edges on r²SCAN+rVV10's line-up": 1.66}, {"member": "Ti-ended TiN(111)", "note": "Its cell has 80 Å², with an electrode strained by up to 2%. The film is reconstructed at the face that the polarisation points towards, which can move a barrier by several tenths of an eV. It has doubts on carriers that may spill into the film in r²SCAN+rVV10 and a barrier that electrons in the film probably pin.", "HSE06's edges on r²SCAN+rVV10's line-up": 1.22}, {"member": "W(110)", "note": "Its cell has 80 Å², with an electrode strained by up to 3%.", "HSE06's edges on r²SCAN+rVV10's line-up": 1.85}]}, {"quantity": "the electron barrier at the top electrode, with the polarisation pointing away from it, in eV", "methods_and_checks": ["Each is a shorted, periodic stack at 0 K, relaxed in r²SCAN+rVV10 in VASP from one domain, with interfaces that the learned potential PET-MAD proposed. The other methods are single points on that structure. The electrodes are strained onto the film, by amounts and in cells that can differ between members. An alloy is one ordered arrangement. A stack with an electrode of pure Fe, Co or Ni has collinear spin, and any other has no spin, even if it's magnetic. A barrier is the distance from the Fermi level to the film's band edge, extrapolated to its outermost cations along the straight line of the electrostatic potential at its middle's atoms, whose slope is the field. In a polar (001) fluorite that line is fitted with a tail from each face, which falls to 31% a plane, so its field is the one that the middle would have without the faces' distortions. These ideal interfaces miss our marks against measured ones, which are rough, oxidised and full of defects. Our 52 barriers with HSE06's edges are a mean of 0.6 eV (28%) off, counting three that we couldn't calculate as wholly wrong, and their changes between electrodes 0.47 eV (94%), with 71% of signs right. In GaN the Fermi level always came out too near the valence band, by up to 1.2 eV. In our own tests, HSE06 in the whole stack differed from its edges alone by a mean of 0.15 eV, and by up to 0.7 (25%). An electrode twice as thick moved two stacks' barriers by up to 0.07 eV (3%), and Quantum ESPRESSO matched VASP's PBEsol barriers to a mean of 0.01 eV (under 1%). Faces of nearly the same energy can have very different barriers, and the search can miss a lower one. Between HfO₂, Hf₀.₅Zr₀.₅O₂ and ZrO₂ on one electrode, beyond the usual shift between those films, 30% of the barriers differed by over 0.25 eV (14% of their mean), and the worst by 2.5 eV, which can reverse the change on switching. So such a difference may come from the face that was found, and not from the film or electrode."], "members": [{"member": "Mo(110)", "note": "Its cell has 80 Å², with an electrode strained by up to 3%. The film is reconstructed at the face that the polarisation points towards, which can move a barrier by several tenths of an eV.", "r²SCAN+rVV10": 1.25, "PBEsol": 1.02, "LDA": 0.98, "RPBE": 1.07, "TASK": 1.55}, {"member": "Ti-ended TiN(111)", "note": "Its cell has 80 Å², with an electrode strained by up to 2%. The film is reconstructed at the face that the polarisation points towards, which can move a barrier by several tenths of an eV. It has doubts on carriers that may spill into the film in r²SCAN+rVV10 and a barrier that electrons in the film probably pin.", "r²SCAN+rVV10": 0.81, "PBEsol": 0.7, "LDA": 0.69, "RPBE": 0.72, "TASK": 0.96}, {"member": "W(110)", "note": "Its cell has 80 Å², with an electrode strained by up to 3%.", "r²SCAN+rVV10": 1.44, "PBEsol": 1.17, "LDA": 1.13, "RPBE": 1.22, "TASK": 1.78}], "agreement": {"margin": 0.05, "all methods": {"on_each_member's_sign": {"agree": 3, "disagree": 0}, "on_each_pair's_order": {"agree": 3, "disagree": 0}}, "PBEsol against r²SCAN+rVV10": {"on_each_member's_sign": {"agree": 3, "disagree": 0}, "on_each_pair's_order": {"agree": 3, "disagree": 0}, "mean_difference": -0.203, "mean_absolute_difference_as_percent_of_the_mean_size": 17.4, "mean_absolute_difference_in_changes_between_members_as_percent_of_their_mean_size": 25.4}, "LDA against r²SCAN+rVV10": {"on_each_member's_sign": {"agree": 3, "disagree": 0}, "on_each_pair's_order": {"agree": 3, "disagree": 0}, "mean_difference": -0.233, "mean_absolute_difference_as_percent_of_the_mean_size": 20.0, "mean_absolute_difference_in_changes_between_members_as_percent_of_their_mean_size": 30.2}, "RPBE against r²SCAN+rVV10": {"on_each_member's_sign": {"agree": 3, "disagree": 0}, "on_each_pair's_order": {"agree": 3, "disagree": 0}, "mean_difference": -0.163, "mean_absolute_difference_as_percent_of_the_mean_size": 14.0, "mean_absolute_difference_in_changes_between_members_as_percent_of_their_mean_size": 20.6}, "TASK against r²SCAN+rVV10": {"on_each_member's_sign": {"agree": 3, "disagree": 0}, "on_each_pair's_order": {"agree": 3, "disagree": 0}, "mean_difference": 0.263, "mean_absolute_difference_as_percent_of_the_mean_size": 22.6, "mean_absolute_difference_in_changes_between_members_as_percent_of_their_mean_size": 30.2}}}, {"quantity": "the upward polarisation in the film's middle, as a share of the bulk's at the same strain, after relaxing from the upward state", "methods_and_checks": ["Each is a shorted, periodic stack at 0 K, relaxed in r²SCAN+rVV10 in VASP from one domain, with interfaces that the learned potential PET-MAD proposed. The other methods are single points on that structure. The electrodes are strained onto the film, by amounts and in cells that can differ between members. An alloy is one ordered arrangement. A stack with an electrode of pure Fe, Co or Ni has collinear spin, and any other has no spin, even if it's magnetic. The barriers' changes on switching also miss our mark. Eight are a mean of 0.7 eV (130%) from measured ones, which is worse than guessing no change. SrRuO₃'s screening length on BaTiO₃ is 2.1 and 3.4 times two measured ones. An electrode twice as thick moved two stacks' changes by 0.05 eV (14 and 10%). Faces of nearly the same energy can have very different barriers, and the search can miss a lower one. Between HfO₂, Hf₀.₅Zr₀.₅O₂ and ZrO₂ on one electrode, beyond the usual shift between those films, 30% of the barriers differed by over 0.25 eV (14% of their mean), and the worst by 2.5 eV, which can reverse the change on switching. So such a difference may come from the face that was found, and not from the film or electrode."], "members": [{"member": "Mo(110)", "note": "Its cell has 80 Å², with an electrode strained by up to 3%. The film is reconstructed at the face that the polarisation points towards, which can move a barrier by several tenths of an eV.", "r²SCAN+rVV10": 0.97}, {"member": "Ti-ended TiN(111)", "note": "Its cell has 80 Å², with an electrode strained by up to 2%. The film is reconstructed at the face that the polarisation points towards, which can move a barrier by several tenths of an eV. It has doubts on carriers that may spill into the film in r²SCAN+rVV10 and a barrier that electrons in the film probably pin.", "r²SCAN+rVV10": 0.94}, {"member": "W(110)", "note": "Its cell has 80 Å², with an electrode strained by up to 3%.", "r²SCAN+rVV10": 0.94}]}, {"quantity": "the downward polarisation in the film's middle, as a share of the bulk's at the same strain, after relaxing from the downward state", "methods_and_checks": ["Each is a shorted, periodic stack at 0 K, relaxed in r²SCAN+rVV10 in VASP from one domain, with interfaces that the learned potential PET-MAD proposed. The other methods are single points on that structure. The electrodes are strained onto the film, by amounts and in cells that can differ between members. An alloy is one ordered arrangement. A stack with an electrode of pure Fe, Co or Ni has collinear spin, and any other has no spin, even if it's magnetic. The barriers' changes on switching also miss our mark. Eight are a mean of 0.7 eV (130%) from measured ones, which is worse than guessing no change. SrRuO₃'s screening length on BaTiO₃ is 2.1 and 3.4 times two measured ones. An electrode twice as thick moved two stacks' changes by 0.05 eV (14 and 10%). Faces of nearly the same energy can have very different barriers, and the search can miss a lower one. Between HfO₂, Hf₀.₅Zr₀.₅O₂ and ZrO₂ on one electrode, beyond the usual shift between those films, 30% of the barriers differed by over 0.25 eV (14% of their mean), and the worst by 2.5 eV, which can reverse the change on switching. So such a difference may come from the face that was found, and not from the film or electrode."], "members": [{"member": "Mo(110)", "note": "Its cell has 80 Å², with an electrode strained by up to 3%. The film is reconstructed at the face that the polarisation points towards, which can move a barrier by several tenths of an eV.", "r²SCAN+rVV10": 1.02}, {"member": "Ti-ended TiN(111)", "note": "Its cell has 80 Å², with an electrode strained by up to 2%. The film is reconstructed at the face that the polarisation points towards, which can move a barrier by several tenths of an eV. It has doubts on carriers that may spill into the film in r²SCAN+rVV10 and a barrier that electrons in the film probably pin.", "r²SCAN+rVV10": 0.87}, {"member": "W(110)", "note": "Its cell has 80 Å², with an electrode strained by up to 3%.", "r²SCAN+rVV10": 1.09}]}, {"quantity": "the top electrode's electron barrier with the polarisation pointing away from it, less that with it pointing towards it, in eV", "methods_and_checks": ["Each is a shorted, periodic stack at 0 K, relaxed in r²SCAN+rVV10 in VASP from one domain, with interfaces that the learned potential PET-MAD proposed. The other methods are single points on that structure. The electrodes are strained onto the film, by amounts and in cells that can differ between members. An alloy is one ordered arrangement. A stack with an electrode of pure Fe, Co or Ni has collinear spin, and any other has no spin, even if it's magnetic. A barrier is the distance from the Fermi level to the film's band edge, extrapolated to its outermost cations along the straight line of the electrostatic potential at its middle's atoms, whose slope is the field. In a polar (001) fluorite that line is fitted with a tail from each face, which falls to 31% a plane, so its field is the one that the middle would have without the faces' distortions. A cubic electrode on a perovskite starts from one registry in both polarities, and otherwise each polarity has its own lowest interfaces. A change in their bonding can outweigh the imperfect screening, and reverse the sign. The barriers' changes on switching also miss our mark. Eight are a mean of 0.7 eV (130%) from measured ones, which is worse than guessing no change. SrRuO₃'s screening length on BaTiO₃ is 2.1 and 3.4 times two measured ones. An electrode twice as thick moved two stacks' changes by 0.05 eV (14 and 10%). Faces of nearly the same energy can have very different barriers, and the search can miss a lower one. Between HfO₂, Hf₀.₅Zr₀.₅O₂ and ZrO₂ on one electrode, beyond the usual shift between those films, 30% of the barriers differed by over 0.25 eV (14% of their mean), and the worst by 2.5 eV, which can reverse the change on switching. So such a difference may come from the face that was found, and not from the film or electrode."], "members": [{"member": "Mo(110)", "note": "Its cell has 80 Å², with an electrode strained by up to 3%. The film is reconstructed at the face that the polarisation points towards, which can move a barrier by several tenths of an eV.", "r²SCAN+rVV10": -0.08, "PBEsol": -0.1, "LDA": -0.1, "RPBE": -0.1, "TASK": -0.07}, {"member": "Ti-ended TiN(111)", "note": "Its cell has 80 Å², with an electrode strained by up to 2%. The film is reconstructed at the face that the polarisation points towards, which can move a barrier by several tenths of an eV. It has doubts on carriers that may spill into the film in r²SCAN+rVV10 and a barrier that electrons in the film probably pin."}, {"member": "W(110)", "note": "Its cell has 80 Å², with an electrode strained by up to 3%.", "r²SCAN+rVV10": 0.12, "PBEsol": 0.05, "LDA": 0.06, "RPBE": 0.05}]}, {"quantity": "the top electrode's effective screening length, in Å", "methods_and_checks": ["Each is a shorted, periodic stack at 0 K, relaxed in r²SCAN+rVV10 in VASP from one domain, with interfaces that the learned potential PET-MAD proposed. The other methods are single points on that structure. The electrodes are strained onto the film, by amounts and in cells that can differ between members. An alloy is one ordered arrangement. A stack with an electrode of pure Fe, Co or Ni has collinear spin, and any other has no spin, even if it's magnetic. A barrier is the distance from the Fermi level to the film's band edge, extrapolated to its outermost cations along the straight line of the electrostatic potential at its middle's atoms, whose slope is the field. In a polar (001) fluorite that line is fitted with a tail from each face, which falls to 31% a plane, so its field is the one that the middle would have without the faces' distortions. The effective screening length is ε₀ times the barrier's change on switching, over the displacement field's. A cubic electrode on a perovskite starts from one registry in both polarities, and otherwise each polarity has its own lowest interfaces. A change in their bonding can outweigh the imperfect screening, and reverse the sign. The barriers' changes on switching also miss our mark. Eight are a mean of 0.7 eV (130%) from measured ones, which is worse than guessing no change. SrRuO₃'s screening length on BaTiO₃ is 2.1 and 3.4 times two measured ones. An electrode twice as thick moved two stacks' changes by 0.05 eV (14 and 10%). Faces of nearly the same energy can have very different barriers, and the search can miss a lower one. Between HfO₂, Hf₀.₅Zr₀.₅O₂ and ZrO₂ on one electrode, beyond the usual shift between those films, 30% of the barriers differed by over 0.25 eV (14% of their mean), and the worst by 2.5 eV, which can reverse the change on switching. So such a difference may come from the face that was found, and not from the film or electrode."], "members": [{"member": "Mo(110)", "note": "Its cell has 80 Å², with an electrode strained by up to 3%. The film is reconstructed at the face that the polarisation points towards, which can move a barrier by several tenths of an eV.", "r²SCAN+rVV10": -0.007}, {"member": "Ti-ended TiN(111)", "note": "Its cell has 80 Å², with an electrode strained by up to 2%. The film is reconstructed at the face that the polarisation points towards, which can move a barrier by several tenths of an eV. It has doubts on carriers that may spill into the film in r²SCAN+rVV10 and a barrier that electrons in the film probably pin."}, {"member": "W(110)", "note": "Its cell has 80 Å², with an electrode strained by up to 3%.", "r²SCAN+rVV10": 0.009}]}, {"quantity": "the built-in voltage, as the top's electron barrier less the bottom's at no displacement field, in V", "methods_and_checks": ["Each is a shorted, periodic stack at 0 K, relaxed in r²SCAN+rVV10 in VASP from one domain, with interfaces that the learned potential PET-MAD proposed. The other methods are single points on that structure. The electrodes are strained onto the film, by amounts and in cells that can differ between members. An alloy is one ordered arrangement. A stack with an electrode of pure Fe, Co or Ni has collinear spin, and any other has no spin, even if it's magnetic. A barrier is the distance from the Fermi level to the film's band edge, extrapolated to its outermost cations along the straight line of the electrostatic potential at its middle's atoms, whose slope is the field. In a polar (001) fluorite that line is fitted with a tail from each face, which falls to 31% a plane, so its field is the one that the middle would have without the faces' distortions. The four built-in voltages that we checked against measurements were a mean of 1.3 V (about 190%) off, and two had the wrong sign. Faces of nearly the same energy can have very different barriers, and the search can miss a lower one. Between HfO₂, Hf₀.₅Zr₀.₅O₂ and ZrO₂ on one electrode, beyond the usual shift between those films, 30% of the barriers differed by over 0.25 eV (14% of their mean), and the worst by 2.5 eV, which can reverse the change on switching. So such a difference may come from the face that was found, and not from the film or electrode."], "members": [{"member": "Mo(110)", "note": "Its cell has 80 Å², with an electrode strained by up to 3%. The film is reconstructed at the face that the polarisation points towards, which can move a barrier by several tenths of an eV.", "PBEsol": -0.09, "LDA": -0.1, "RPBE": -0.1, "TASK": -0.1}, {"member": "Ti-ended TiN(111)", "note": "Its cell has 80 Å², with an electrode strained by up to 2%. The film is reconstructed at the face that the polarisation points towards, which can move a barrier by several tenths of an eV. It has doubts on carriers that may spill into the film in r²SCAN+rVV10 and a barrier that electrons in the film probably pin."}, {"member": "W(110)", "note": "Its cell has 80 Å², with an electrode strained by up to 3%.", "r²SCAN+rVV10": -0.33, "PBEsol": -0.3, "LDA": -0.29, "RPBE": -0.31, "TASK": -0.34}]}, {"quantity": "the energy polarised upwards less downwards, in J/m²", "methods_and_checks": ["Each is a shorted, periodic stack at 0 K, relaxed in r²SCAN+rVV10 in VASP from one domain, with interfaces that the learned potential PET-MAD proposed. The other methods are single points on that structure. The electrodes are strained onto the film, by amounts and in cells that can differ between members. An alloy is one ordered arrangement. A stack with an electrode of pure Fe, Co or Ni has collinear spin, and any other has no spin, even if it's magnetic. These energies have no measured values to be checked against. Faces of nearly the same energy can have very different barriers, and the search can miss a lower one. Between HfO₂, Hf₀.₅Zr₀.₅O₂ and ZrO₂ on one electrode, beyond the usual shift between those films, 30% of the barriers differed by over 0.25 eV (14% of their mean), and the worst by 2.5 eV, which can reverse the change on switching. So such a difference may come from the face that was found, and not from the film or electrode."], "members": [{"member": "Mo(110)", "note": "Its cell has 80 Å², with an electrode strained by up to 3%. The film is reconstructed at the face that the polarisation points towards, which can move a barrier by several tenths of an eV.", "PBEsol": -0.14, "LDA": -0.15, "RPBE": -0.07}, {"member": "Ti-ended TiN(111)", "note": "Its cell has 80 Å², with an electrode strained by up to 2%. The film is reconstructed at the face that the polarisation points towards, which can move a barrier by several tenths of an eV. It has doubts on carriers that may spill into the film in r²SCAN+rVV10 and a barrier that electrons in the film probably pin.", "r²SCAN+rVV10": -0.28, "PBEsol": -0.28, "LDA": -0.27, "RPBE": -0.28}, {"member": "W(110)", "note": "Its cell has 80 Å², with an electrode strained by up to 3%.", "r²SCAN+rVV10": 0.09, "PBEsol": 0.09, "LDA": 0.04, "RPBE": 0.2}]}, {"quantity": "the energy of the change, with the film polarised upwards, in eV for each atom or OH added, removed or replaced, against the gases' molecules", "methods_and_checks": ["Each is a shorted, periodic stack at 0 K, relaxed in r²SCAN+rVV10 in VASP from one domain, with interfaces that the learned potential PET-MAD proposed. The other methods are single points on that structure. The electrodes are strained onto the film, by amounts and in cells that can differ between members. An alloy is one ordered arrangement. A stack with an electrode of pure Fe, Co or Ni has collinear spin, and any other has no spin, even if it's magnetic. These energies have no measured values to be checked against. Faces of nearly the same energy can have very different barriers, and the search can miss a lower one. Between HfO₂, Hf₀.₅Zr₀.₅O₂ and ZrO₂ on one electrode, beyond the usual shift between those films, 30% of the barriers differed by over 0.25 eV (14% of their mean), and the worst by 2.5 eV, which can reverse the change on switching. So such a difference may come from the face that was found, and not from the film or electrode."], "members": [{"member": "Mo(110)", "note": "Its cell has 80 Å², with an electrode strained by up to 3%. The film is reconstructed at the face that the polarisation points towards, which can move a barrier by several tenths of an eV.", "r²SCAN+rVV10": -4.84, "PBEsol": -4.58, "LDA": -5.19, "RPBE": -3.75}, {"member": "Ti-ended TiN(111)", "note": "Its cell has 80 Å², with an electrode strained by up to 2%. The film is reconstructed at the face that the polarisation points towards, which can move a barrier by several tenths of an eV. It has doubts on carriers that may spill into the film in r²SCAN+rVV10 and a barrier that electrons in the film probably pin.", "r²SCAN+rVV10": -6.42, "PBEsol": -6.01, "LDA": -6.63, "RPBE": -5.22}, {"member": "W(110)", "note": "Its cell has 80 Å², with an electrode strained by up to 3%.", "r²SCAN+rVV10": -4.52, "PBEsol": -4.27, "LDA": -4.92, "RPBE": -3.35}], "agreement": {"margin": 0.05, "all methods": {"on_each_member's_sign": {"agree": 3, "disagree": 0}, "on_each_pair's_order": {"agree": 3, "disagree": 0}}, "PBEsol against r²SCAN+rVV10": {"on_each_member's_sign": {"agree": 3, "disagree": 0}, "on_each_pair's_order": {"agree": 3, "disagree": 0}, "mean_difference": 0.307, "mean_absolute_difference_as_percent_of_the_mean_size": 5.8, "mean_absolute_difference_in_changes_between_members_as_percent_of_their_mean_size": 8.4}, "LDA against r²SCAN+rVV10": {"on_each_member's_sign": {"agree": 3, "disagree": 0}, "on_each_pair's_order": {"agree": 3, "disagree": 0}, "mean_absolute_difference_as_percent_of_the_mean_size": 6.1, "mean_absolute_difference_in_changes_between_members_as_percent_of_their_mean_size": 10.0}, "RPBE against r²SCAN+rVV10": {"on_each_member's_sign": {"agree": 3, "disagree": 0}, "on_each_pair's_order": {"agree": 3, "disagree": 0}, "mean_difference": 1.15, "mean_absolute_difference_as_percent_of_the_mean_size": 21.9, "mean_absolute_difference_in_changes_between_members_as_percent_of_their_mean_size": 5.8}}}, {"quantity": "the energy of the change, with the film polarised downwards, in eV for each atom or OH added, removed or replaced, against the gases' molecules", "methods_and_checks": ["Each is a shorted, periodic stack at 0 K, relaxed in r²SCAN+rVV10 in VASP from one domain, with interfaces that the learned potential PET-MAD proposed. The other methods are single points on that structure. The electrodes are strained onto the film, by amounts and in cells that can differ between members. An alloy is one ordered arrangement. A stack with an electrode of pure Fe, Co or Ni has collinear spin, and any other has no spin, even if it's magnetic. These energies have no measured values to be checked against. Faces of nearly the same energy can have very different barriers, and the search can miss a lower one. Between HfO₂, Hf₀.₅Zr₀.₅O₂ and ZrO₂ on one electrode, beyond the usual shift between those films, 30% of the barriers differed by over 0.25 eV (14% of their mean), and the worst by 2.5 eV, which can reverse the change on switching. So such a difference may come from the face that was found, and not from the film or electrode."], "members": [{"member": "Mo(110)", "note": "Its cell has 80 Å², with an electrode strained by up to 3%. The film is reconstructed at the face that the polarisation points towards, which can move a barrier by several tenths of an eV.", "r²SCAN+rVV10": -4.62, "PBEsol": -4.35, "LDA": -4.93, "RPBE": -3.64}, {"member": "Ti-ended TiN(111)", "note": "Its cell has 80 Å², with an electrode strained by up to 2%. The film is reconstructed at the face that the polarisation points towards, which can move a barrier by several tenths of an eV. It has doubts on carriers that may spill into the film in r²SCAN+rVV10 and a barrier that electrons in the film probably pin.", "r²SCAN+rVV10": -5.96, "PBEsol": -5.54, "LDA": -6.18, "RPBE": -4.76}, {"member": "W(110)", "note": "Its cell has 80 Å², with an electrode strained by up to 3%.", "r²SCAN+rVV10": -4.66, "PBEsol": -4.41, "LDA": -4.99, "RPBE": -3.68}], "agreement": {"margin": 0.05, "all methods": {"on_each_member's_sign": {"agree": 3, "disagree": 0}, "on_each_pair's_order": {"agree": 2, "disagree": 0, "too_close_to_tell": 1}}, "PBEsol against r²SCAN+rVV10": {"on_each_member's_sign": {"agree": 3, "disagree": 0}, "on_each_pair's_order": {"agree": 2, "disagree": 0, "too_close_to_tell": 1}, "mean_difference": 0.313, "mean_absolute_difference_as_percent_of_the_mean_size": 6.2, "mean_absolute_difference_in_changes_between_members_as_percent_of_their_mean_size": 12.7}, "LDA against r²SCAN+rVV10": {"on_each_member's_sign": {"agree": 3, "disagree": 0}, "on_each_pair's_order": {"agree": 2, "disagree": 0, "too_close_to_tell": 1}, "mean_difference": -0.287, "mean_absolute_difference_as_percent_of_the_mean_size": 5.6, "mean_absolute_difference_in_changes_between_members_as_percent_of_their_mean_size": 8.2}, "RPBE against r²SCAN+rVV10": {"on_each_member's_sign": {"agree": 3, "disagree": 0}, "on_each_pair's_order": {"agree": 2, "disagree": 0, "too_close_to_tell": 1}, "mean_difference": 1.05, "mean_absolute_difference_as_percent_of_the_mean_size": 20.7, "mean_absolute_difference_in_changes_between_members_as_percent_of_their_mean_size": 16.4}}}]}